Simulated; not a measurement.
{"formula": "BaCaAuSi3", "space_group": "Fmmm", "property": "Mössbauer parameters", "of": {"nucleus": "197Au"}, "method": {"name": "r²SCAN", "program": "dft", "known_error": "Those of linear gold(I) were 11 to 38% too small, and those of square-planar gold(III) up to 1.9 mm/s off, most of all where the measured one is near zero."}, "notes": ["Spin–orbit coupling is left out, which can move the gradients at and beside Au. In our tests it moved some heavy elements' by next to nothing, and Bi's in Bi₂Se₃ by over half.", "The line was fitted to shifts from −1.47 to +2.45 mm/s, so one outside that range may be further off."], "structure": {"cell": {"a": 8.377, "b": 9.414, "c": 14.588}, "sites": [["Ba", "8f", 0.25, 0.25, 0.25], ["Ca", "8h", 0, 0.2451, 0], ["Au", "8i", 0, 0, 0.3395], ["Si", "8i", 0, 0, 0.1607], ["Si", "16n", 0.2449, 0, 0.0794]], "relaxed_in": "r²SCAN", "starting_structure": "a calculated one from the Open Quantum Materials Database"}, "values": {"sites": {"Au": {"isomer_shift_mm_per_s": null, "quadrupole_splitting_mm_per_s": 4.19, "Vzz_1e21_V_per_m2": 38.8, "asymmetry": 0.31, "Vzz_axis": "along b"}}}, "ground_state": {"method": "r²SCAN", "program": "dft", "energy_above_hull_meV_per_atom": 47, "magnetic_order": "none"}, "notes_on_the_results": {"notes": ["The parameters are for atoms at rest. Velocities are for the γ ray of 77.3 keV. The splitting has the sign of eQVzz, for the ground level's tabulated quadrupole moment Q of +547 mb (Stone, IAEA, INDC(NDS)-0833, 2021).", "At Au the isomer shift comes out as +3.89 mm/s.", "By Löwdin's projections in the DFT code, Au's d orbitals hold 9.59 electrons, and dxy + dx²−y² − (dxz + dyz)/2 − dz² is −0.06, with z along the axis of Vzz. These counts move charge from anions to cations, so they compare only between sites with like neighbours, and to about 0.03 electron. A positive imbalance makes Vzz more positive, but uneven p orbitals, which aren't counted, often outweigh it.", "The isomer shift is against a source in Pt, from the density at the nucleus by a straight line that is fitted to the measured shifts of 12 sites. It misses those by nearly a fifth of their range, so the shift isn't given as a value."]}, "run_times": {"this_property": ["r²SCAN single point with electric field gradients (12 atoms, 720 k-points): 1.9 min on 4 vCPUs (Intel Xeon).", "r²SCAN single point with electric field gradients on a coarser k-mesh as a check (12 atoms, 360 k-points): 35 s on 4 vCPUs (Intel Xeon).", "r²SCAN single point (12 atoms, 360 k-points): 11 s on 16 vCPUs (AMD EPYC).", "Together these used 13 vCPU-minutes."]}}